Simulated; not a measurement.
{"property": "capture of carriers at a defect's level", "host": "Hf₀.₅Zr₀.₅O₂ in hafnia's polar orthorhombic form, with Hf and Zr in alternate (001) planes", "formula": "HfZrO4", "space_group": "Pc", "defect": "C on a site of O next to N on a site of O", "symbol": "C_O–N_O", "level": "(+2/+1)", "lies_on": "site 3 of O's 4 kinds (2 Hf and 2 Zr at a mean 2.19 Å in the crystal) and site 4 of O's 4 kinds (2 Hf and 2 Zr at a mean 2.19 Å in the crystal)", "series": ["Capture at the levels of C_O–N_O in Hf₀.₅Zr₀.₅O₂ in hafnia's polar orthorhombic form, with Hf and Zr in alternate (001) planes", "Capture at the (+2/+1) level of C_O in Hf₀.₅Zr₀.₅O₂ in hafnia's polar orthorhombic form, with Hf and Zr in alternate (001) planes, alone and with a neighbouring defect", "Capture at the (+2/+1) level of N_O in Hf₀.₅Zr₀.₅O₂ in hafnia's polar orthorhombic form, with Hf and Zr in alternate (001) planes, alone and with a neighbouring defect"], "method": "Every value is calculated by DFT, and not measured, in our plane-wave PAW DFT code. Each is under its method's name: the screened hybrid HSE06; DD-r²SCAN, which is r²SCAN with a share of 1/ε∞ = 0.205 of unscreened exact exchange; the middle-range hybrid HISS; or plain r²SCAN, whose gap is too narrow. The cell has 144 sites, on r²SCAN's lattice, with one mean-value k-point and smooth cutoffs centred on 510 eV (HSE06 and HISS) and 540 eV (DD-r²SCAN and r²SCAN). Each charge's start came from a search of many sites, shapes and spins in r²SCAN and HSE06, on an earlier build. HSE06 relaxed those starts. To find two states that a downhill path joins, one charge's structure is then given the other charge and relaxed. Each method relaxed both states at those spins, and followed each along the line through the minima, with closed shells kept unpolarised. Lower electronic states were searched for at both minima's structures, and not at the other points. The points take a looser SCF tolerance than the default, which moved a test's energy by under 0.2 meV. Where the carrier leaves its orbital on the defect, the difference of the two curves is extended as a straight line. Levels have Kumagai and Oba's correction (Phys. Rev. B 89, 195205), and count from that method's own band edges. The ions beyond the cell are added, as a second vibration that a point charge displaces, to the relaxation energies, Huang–Rhys factors, light, barriers and cross-sections. Cross-sections follow Alkauskas, Yan and Van de Walle (Phys. Rev. B 90, 075202), on each method's anharmonic curves. All take HSE06's electron–phonon coupling with the bands within 26 meV of the edge, uncorrected for the cell's charge, and a point charge's Sommerfeld factor at HSE06's harmonic mean mass. That analysis is by our own code. There is no spin–orbit coupling, dispersion term, vibrational entropy or narrowing of the gap by vibrations.", "lab_check": {"result": "This kind missed most of the marks that were set before it was compared with measurements. Only its levels passed. The figures are HSE06's, mostly for Si, Ge and GaN, and no gate oxide or silicon nitride was checked.", "levels": "Passed in HSE06 and DD-r²SCAN, and missed in the other two. 55 of 57 were found, and missed by 0.13 eV on average (10% of the gap), and by up to 0.67. DD-r²SCAN's missed by 0.13, HISS's by 0.18 and r²SCAN's by 0.28. Differences within a host missed by 0.14 eV, which is 90% of their mean size, though those over 0.2 eV had the right sign in 93% of pairs. The only three in oxides (Ga₂O₃ and ZnO) were all about 0.4 eV too shallow (34 to 71% of their depth). HSE06's gaps of GaN and AlN are 8% too narrow, and the other hybrids' 5 to 16% too wide. Oxides' gaps may be further off.", "relaxation_energies": "Missed. 20 were too large by 0.17 eV on average (53% of the measured mean), as an offset and not a factor, and the other hybrids' were larger still. In GaN about 0.07 eV of that comes from how the measured ones are defined. Changes within a host were good to 28%, and those over 0.1 eV had the right sign in 96% of pairs. Ten phonon energies were 37% too low, largely as they leave out the ions beyond the cell.", "light": "Missed. All 16 energies were too low, by 0.45 eV on average (17%; DD-r²SCAN's missed by 12% and HISS's by 11%) and by up to 1.3 in ZnO, though changes over 0.2 eV within a host all had the right sign. Ten widths in GaN were within 11% on average, but their order was unreliable.", "cross_sections": "Missed badly. 30 of 44 got a value. The 16 that release under three times their relaxation energy were off by a median factor of 10, and by up to 10⁵. The other 14 were off by a median factor of about 6,000, and by up to 10¹⁰ or more, nearly all too low, as were all 7 at attractive centres.", "barriers": "Missed. The cross-sections' own had a value for only 11, which missed by 0.02 eV on average, or as much as their size. Of the 16 classical barriers on the curves, 8 were under 0.1 eV, and the rest were 0.12 to 2.3 eV. So a high barrier or a small cross-section here doesn't show that the real capture is slow."}, "known_error": "A random sample, of 69 levels of 25 defects, was repeated in HSE06 in a cell about twice as large, at one k-point. In gaps over 2 eV the levels moved by 0.3% of the gap on average, the relaxation energies by 1.5% of their mean and the barriers by 5% of theirs. In narrower gaps those were 1.3%, 7% and 27%, the last mostly in a few cases. Cross-sections typically moved under twofold, but at worst by over 10⁵ (in Ge). By the later, fuller set of those repeats, about one in nine distances between the minima, and one in seven Huang–Rhys factors, moved by 10% or more. Searching 26 crossings in all coordinates changed their barriers by about 20% of their mean, and lowered 5 by over 0.1 eV. In a small cell, VASP's HSE06 repeated 172 sums of the two relaxation energies to 0.3% of their mean in the wider gaps, and to 0.5% in the narrower. In one more it ended in another electronic state, and was 55% higher. A barrier that rests on an extended curve is rough. Searching 61 defects again, with three times the random moves, found a lower state at 7 of their 183 stable charges (4%).", "definitions": "Q is the mass-weighted distance along the straight line from the higher charge's minimum (x = 0) to the lower's (x = 1). A charge's relaxation energy is its energy at the other's structure above its own minimum. Its phonon energy is from the cell's curvature along Q about that minimum, and its Huang–Rhys factor counts the phonons in its relaxation. A barrier on the curves is the least classical energy at which the two states meet, with the carrier at its band's edge. Tunnelling or a crossing off the line can make a real activation energy far lower, and a repulsive centre's field adds to it. Marcus's is (released − λ)²/4λ, for the mean relaxation energy λ, where the two are within twofold. A capture is inverted if it releases more than the final charge's relaxation energy. Light's energies are vertical ones, between the level and that band's edge. They're given where they lie in the gap and both charges keep the carrier on the defect, and don't show that it glows. A width is at half height, for a Gaussian. It takes one vibration along the line for all those in the cell, and so is narrower than they would give wherever soft and stiff ones both take part. A cross-section is for direct capture by many phonons alone, into one final structure, and is the coefficient over √(3kT/m), with the density-of-states mass. It leaves out capture through excited or hydrogen-like states, other vibrations, Auger capture and light, so a real one can be far larger. The carrier is taken to be in its band, though many oxides trap holes by themselves. A host's atom between the sites, with an empty site beside it, has sometimes just swung aside by about 1 Å, with its bonds whole. A small v is a vacancy.", "notes_with_values_in_HSE06_unless_they_name_another_method": ["In this host HSE06 traps a hole with no defect, about 0.35 eV from its band's edge. So a defect binds one only by as much as its level is deeper than that.", "Some of these results are doubtful; see the notes after them."], "band_gap_eV": {"HSE06": 5.62, "DD-r²SCAN": 6.33, "HISS": 6.49, "r²SCAN": 4.47}, "level_above_valence_band_eV": {"HSE06": 2.76, "DD-r²SCAN": 3.17, "HISS": 3.38, "r²SCAN": 2.01}, "distance_between_the_minima_u½Å": {"HSE06": 2.71, "DD-r²SCAN": 2.65, "HISS": 2.7, "r²SCAN": 2.6}, "longest_move_of_an_atom_Å": {"HSE06": 0.15, "DD-r²SCAN": 0.15, "HISS": 0.15, "r²SCAN": 0.15}, "part_of_each_relaxation_energy_from_ions_beyond_the_cell_eV": 0.29, "states": [{"charge": 2, "net_spin_μB": 1, "structure_in_HSE06": "One C lies 0.82 Å from a 4-fold site of O, with 1 N at 1.24 Å, 2 Zr at 2.30 to 2.36 Å, 5 O at 2.57 to 2.85 Å and 2 Hf at 2.57 to 2.95 Å. One N lies 0.55 Å from a 4-fold site of O, with 1 C at 1.24 Å, 2 Zr at 2.25 to 2.31 Å, 2 Hf at 2.60 to 2.68 Å and 6 O at 2.67 to 2.91 Å. Those two atoms are 1.24 Å apart. Of the host's other atoms, these have drawn together: Zr–O from 3.23 to 2.35 Å.", "relaxation_energy_eV": {"HSE06": 1.17, "DD-r²SCAN": 1.2, "HISS": 1.27, "r²SCAN": 1.07}, "phonon_energy_meV": {"HSE06": 32, "DD-r²SCAN": 33, "HISS": 34, "r²SCAN": 31}, "Huang_Rhys_factor": {"HSE06": 31.0, "DD-r²SCAN": 31.0, "HISS": 33.0, "r²SCAN": 28.0}}, {"charge": 1, "net_spin_μB": 0, "structure_in_HSE06": "One C lies 0.77 Å from a 4-fold site of O, with 1 N at 1.30 Å, 2 Zr at 2.19 to 2.22 Å, 2 Hf at 2.53 to 2.88 Å and 5 O at 2.60 to 2.84 Å. One N lies 0.53 Å from a 4-fold site of O, with 1 C at 1.30 Å, 2 Zr at 2.16 to 2.20 Å, 2 Hf at 2.40 to 2.74 Å and 4 O at 2.69 to 2.79 Å. Those two atoms are 1.30 Å apart. Of the host's other atoms, these have drawn together: Zr–O from 3.23 to 2.63 Å.", "relaxation_energy_eV": {"HSE06": 1.14, "DD-r²SCAN": 1.16, "HISS": 1.24, "r²SCAN": 1.05}, "phonon_energy_meV": {"HSE06": 32, "DD-r²SCAN": 33, "HISS": 34, "r²SCAN": 32}, "Huang_Rhys_factor": {"HSE06": 30.0, "DD-r²SCAN": 30.0, "HISS": 31.0, "r²SCAN": 27.0}}], "electron_capture": {"reaction": "C_O–N_O(+2) + e⁻ → C_O–N_O(+1)", "centre": "attractive", "energy_released_eV": {"HSE06": 2.86, "DD-r²SCAN": 3.16, "HISS": 3.11, "r²SCAN": 2.45}, "Marcus's_barrier_eV": {"HSE06": 0.63, "DD-r²SCAN": 0.83, "HISS": 0.69, "r²SCAN": 0.46}, "emitted_light_eV": {"HSE06": 1.72, "DD-r²SCAN": 2.0, "HISS": 1.87, "r²SCAN": 1.4}, "its_width_at_0_K_eV": {"HSE06": 0.52, "DD-r²SCAN": 0.53, "HISS": 0.54, "r²SCAN": 0.5}, "absorbed_light_that_frees_the_carrier_eV": {"HSE06": 4.03, "DD-r²SCAN": 4.36, "HISS": 4.38, "r²SCAN": 3.52}, "doubts_on_the_cross_section": "An attractive centre often captures much faster through its hydrogen-like states.", "direct_multiphonon_cross_section_at_300_K_cm²": {"HSE06": 1.6e-21, "DD-r²SCAN": 1.4e-23, "HISS": 2.7e-22, "r²SCAN": 1e-19}, "its_range_among_the_hybrids_in_decades": 2.1, "in_HSE06": {"coupling_eV_per_u½Å": 0.0065, "coupling_taken_at": "C_O–N_O(+1)", "Sommerfeld_factor_at_300_K": 18.0, "coefficient_at_300_K_cm³_per_s": 1.4e-14, "cross_section_cm²": {"150 K": 2.3e-22, "450 K": 1.4e-20}, "its_activation_energy_near_300_K_eV": 0.12}}, "hole_capture": {"reaction": "C_O–N_O(+1) + h⁺ → C_O–N_O(+2)", "centre": "repulsive", "energy_released_eV": {"HSE06": 2.76, "DD-r²SCAN": 3.17, "HISS": 3.38, "r²SCAN": 2.01}, "Marcus's_barrier_eV": {"HSE06": 0.55, "DD-r²SCAN": 0.84, "HISS": 0.91, "r²SCAN": 0.21}, "emitted_light_eV": {"HSE06": 1.59, "DD-r²SCAN": 1.97, "HISS": 2.11, "r²SCAN": 0.94}, "its_width_at_0_K_eV": {"HSE06": 0.53, "DD-r²SCAN": 0.54, "HISS": 0.56, "r²SCAN": 0.51}, "absorbed_light_that_frees_the_carrier_eV": {"HSE06": 3.9, "DD-r²SCAN": 4.33, "HISS": 4.62, "r²SCAN": 3.06}, "direct_multiphonon_cross_section_at_300_K_cm²": {"HSE06": 7.1e-23, "DD-r²SCAN": "under 1e-24", "HISS": "under 1e-24", "r²SCAN": 1.6e-19}, "in_HSE06": {"coupling_eV_per_u½Å": 0.0095, "coupling_taken_at": "C_O–N_O(+2)", "Sommerfeld_factor_at_300_K": 0.016, "coefficient_at_300_K_cm³_per_s": 5.3e-16, "cross_section_cm²": {"150 K": 1.9e-24, "450 K": 1.2e-21}, "its_activation_energy_near_300_K_eV": 0.17}}, "agreement_between_methods": {"the_level_lies": {"in the gap's lower half": "HSE06 and r²SCAN", "in the gap's upper half": "DD-r²SCAN and HISS"}, "the_lower_barrier_on_the_curves_is": {"the hole's": "HSE06, DD-r²SCAN and r²SCAN", "the electron's": "HISS"}, "the_electron's_capture_is": {"inverted": "HSE06, DD-r²SCAN, HISS and r²SCAN"}, "the_hole's_capture_is": {"inverted": "HSE06, DD-r²SCAN, HISS and r²SCAN"}, "range_of_λ_among_the_hybrids_as_percent_of_its_mean": 8}, "atoms_in_HSE06": {"orbital_that_takes_the_carrier": "By Löwdin's projections at x = 0.5 and one k-point, which can make like atoms differ, it has 30% on C1 (mostly p), 18% on N1 (mostly p), 16% on Zr1 (mostly d) and 14% on Zr2 (mostly d), and 1% on the half of the atoms that is furthest from the defect.", "bonds_and_near_distances_that_change_most_Å_from_+2_to_+1": ["Zr2–O6 2.353 → 2.629", "Hf2–N1 2.600 → 2.402", "Zr2–C1 2.356 → 2.221", "Zr1–C1 2.301 → 2.193", "Zr2–N1 2.313 → 2.205", "Zr1–N1 2.254 → 2.162"], "columns": "atom | place at x = 0, in Å from the defect's middle | move to x = 1, in Å | moments at x = 0 and 1, in μB | Bader charges likewise", "nearest_atoms": ["C1 | 0.11 0.07 -0.60 | -0.06 -0.03 -0.04 | 0.30 0.00 | 0.26 -0.17", "N1 | -0.11 -0.07 0.60 | -0.09 -0.08 0.02 | 0.22 0.00 | -1.59 -1.57", "Zr1 | -1.86 1.15 -0.11 | 0.07 -0.04 -0.01 | 0.15 0.00 | 2.61 2.56", "Zr2 | 1.40 -1.76 0.13 | -0.08 0.11 -0.07 | 0.12 0.00 | 2.65 2.58", "Hf1 | 1.43 0.93 -2.63 | -0.03 -0.03 0.04 | 0.02 0.00 | 2.76 2.75", "O1 | 1.89 1.91 -0.85 | -0.02 -0.01 0.03 | 0.00 0.00 | -1.35 -1.35", "Hf2 | -1.32 -1.47 2.43 | 0.05 0.04 -0.08 | 0.01 0.00 | 2.80 2.79", "O2 | -0.59 -2.43 -0.86 | -0.05 -0.03 -0.02 | 0.01 0.00 | -1.37 -1.36", "O3 | 2.48 -0.37 1.22 | 0.00 -0.01 0.00 | 0.01 0.00 | -1.38 -1.38", "Hf3 | 1.47 1.03 2.47 | 0.00 -0.01 -0.01 | 0.01 0.00 | 2.77 2.77", "O4 | 0.43 -2.46 1.79 | 0.03 -0.02 -0.01 | 0.02 0.00 | -1.37 -1.37", "O5 | 2.68 -0.46 -1.37 | 0.03 0.01 0.00 | 0.03 0.00 | -1.39 -1.39", "O6 | 2.94 -2.95 1.45 | 0.07 -0.07 0.09 | 0.00 0.00 | -1.40 -1.40"]}, "curves_in_HSE06": {"columns": "x | Q in u½Å | the cell's energy in eV above its own minimum, of C_O–N_O(+2) | of C_O–N_O(+1). Brackets mark a point that the curve leaves out, as one charge's electrons are changing their state there or before it, and a dash one that wasn't obtained.", "points": ["-1.64 | -4.43 | 2.622 | (5.324)", "-1.22 | -3.32 | 1.416 | 3.938", "-0.81 | -2.21 | 0.609 | 2.688", "-0.40 | -1.08 | 0.142 | 1.635", "0.00 | 0.00 | 0.000 | 0.858", "0.25 | 0.68 | 0.055 | 0.491", "0.50 | 1.35 | 0.221 | 0.222", "0.75 | 2.03 | 0.496 | 0.057", "1.00 | 2.71 | 0.883 | 0.000", "1.40 | 3.78 | 1.726 | 0.149", "1.79 | 4.84 | 2.846 | 0.613", "2.18 | 5.90 | 4.209 | 1.414", "2.57 | 6.97 | (5.527) | 2.615"]}, "host_crystal": {"primitive_cell_Å": ["0.0000 5.0511 0.0000", "-0.0077 0.0000 5.0781", "5.2654 0.0000 -0.0080"], "supercell_matrix": [[-2, 1, -1], [1, -2, -1], [-1, -2, 1]], "nearest_image_Å": 12.5, "means_over_directions_in_r²SCAN": {"optical_permittivity": 4.88, "static_permittivity": 23.6, "mean_longitudinal_optical_phonon_meV": 83}, "masses_of_one_band_and_valley_in_HSE06": {"electron": {"density_of_states": 1.8, "harmonic_mean": 1.8}, "hole": {"density_of_states": 2.5, "harmonic_mean": 1.7}}}, "notes_on_the_results": {"notes_with_values_in_HSE06_unless_they_name_another_method": ["C_O–N_O(+2) is never the lowest charge (a negative U), by at least 0.18 eV: +3 and +1 are equal at 2.94 eV from the valence band's edge, though their lowest states and its own aren't all on one kind of site.", "When the lowest C_O–N_O(+2) was given an electron, it relaxed to a state 0.30 eV above the lowest C_O–N_O(+1), which lies on site 3 of O's 4 kinds (2 Hf and 2 Zr at a mean 2.19 Å in the crystal) and site 4 of O's 4 kinds (2 Hf and 2 Zr at a mean 2.19 Å in the crystal)."]}, "run_times": ["HSE06 relaxation and search for lower electronic states in our DFT code, 4 runs (144 atoms): 30 to 34 s each on one H100.", "HSE06 in our DFT code: both charges' relaxations, the points of both curves, and the searches for lower electronic states (144 atoms): 215 s on one H100.", "HSE06 relaxation of the perfect supercell, and band edges in the primitive cell, in our DFT code (144 atoms): 24 s on one H200.", "HSE06 electron–phonon couplings with the band edges in our DFT code (144 atoms): 159 s on one H100.", "DD-r²SCAN in our DFT code: both charges' relaxations, the points of both curves, and the searches for lower electronic states (144 atoms): 286 s on one H100.", "DD-r²SCAN relaxation of the perfect supercell, and band edges in the primitive cell, in our DFT code (144 atoms): 24 s on one H200.", "HISS in our DFT code: both charges' relaxations, the points of both curves, and the searches for lower electronic states (144 atoms): 298 s on one H100.", "HISS relaxation of the perfect supercell, and band edges in the primitive cell, in our DFT code (144 atoms): 34 s on one H200.", "r²SCAN in our DFT code: both charges' relaxations, the points of both curves, and the searches for lower electronic states (144 atoms): 1,352 s on 32 vCPUs (AMD EPYC 9755).", "r²SCAN relaxation of the perfect supercell, and band edges in the primitive cell, in our DFT code (144 atoms): 17 s on 32 vCPUs (AMD EPYC)."]}